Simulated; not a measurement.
{"property": "binding energies and charge levels of a defect pair", "host": "zircon, ZrSiO₄", "formula": "ZrSiO4", "space_group": "I4_1/amd", "defect": "F on a site of O next to Y on a site of Zr", "symbol": "F_O–Y_Zr", "method": "The defects' values and the gaps are calculated by DFT, and not measured. The main ones are the hybrid HSE06's, with PBE0's and r²SCAN's beside them where those were obtained. The program is the DFT code, a plane-wave PAW code, at 420 eV, with one mean-value k-point in each supercell. In every functional the cell is held at r²SCAN's lattice, and the host's sites and the distances between them are r²SCAN's. At each charge r²SCAN relaxed many starts in the small cell (sites, bonds made or broken, spins and random moves), and the best of those in the main cell. HSE06 then relaxed the best few at the charges that might be stable, with further starts where a carrier might settle on one atom. PBE0, whose gap is wider, relaxed HSE06's lowest states again. Charged cells have Kumagai and Oba's correction (Phys. Rev. B 89, 195205), by our own code, with the static permittivity. Band edges are the perfect crystal's in the same functional, a hybrid's from a coarse mesh plus r²SCAN's change to a fine one, and they aren't shifted to the measured gap. As a check of the size, r²SCAN's lowest structures were relaxed again in the large cell. There is no spin–orbit coupling, dispersion term or vibrational energy. Each run's spin is collinear and fixed. Open shells with no net spin were tried only on dangling bonds in a covalent crystal, or where some moments had turned over by themselves. Holes on separate anions were mostly tried only with parallel spins, so their net spin is undecided.", "known_error": "Against 60 measured levels of pairs, most of them in Si and none a deep one in an oxide, this method's HSE06 missed by 0.09 eV on average and by at most 0.42, so close levels or spins may be in the wrong order, and 14 of the 60 came out metastable or at or beyond a band's edge. Against 18 measured binding energies HSE06 missed by 0.21 eV on average and by at most 0.74, nearly always binding too strongly. Other functionals' values weren't checked against measurements. Levels in wide-gap oxides and nitrides are probably less sure, since they move with the share of exact exchange. The large cell moved about 95% of r²SCAN's levels and bindings by 0.09 eV or less, though it tends to move a layered host's further. Searching 61 defects again, with three times the random moves, found a lower state in HSE06 for 5 of them, by 0.2 to 0.5 eV, and at 7 of 183 stable charges.", "definitions": "The two parts are nearest neighbours of their kinds of site, and an interstitial lies beside its partner or on an atom beside it. A binding energy is the separate parts' energy less the pair's, so it's positive where they attract. At a fixed charge the parts share it in the cheapest way that their counted states allow, which may leave a hole (h⁺) or an electron (e⁻) to the crystal. At a given Fermi level each has its own stable charge, and electrons come and go at that level. A neutral defect is the lowest of its neutral state and its charged ones with their carriers given to the crystal, at the band's edge or self-trapped. Each charge has the lowest sites, shape and spin that were found for it, so a level may join states on unlike sites. Levels are thermodynamic. Stable charges, structures and unlabelled values are HSE06's. A level at or just beyond an edge is of a localised state, and may lie inside the real gap, above all where HSE06's is too narrow. Another functional's values are for the same charges, from its own valence band, and may lie outside its own gap. They're left out where no such state was obtained in it, or its lowest isn't counted. A state isn't counted if a carrier has over 30% of its weight spread on the far half of the atoms, so shallow, hydrogen-like levels are missing, and such a donor or acceptor shows as charged across the gap. Nor is one in which the host breaks down at an extreme charge, by joining its anions with more holes than the parts bring or by further atoms leaving their sites, though most that have a milder charge's shape do count, as do most pairs with v_O at +2. Such states weren't searched in full. A state's energy is its cell's less the perfect cell's, with its electrons exchanged at the valence band's top and no reservoir for its atoms. Its nearest atoms are in Å from its middle. An atom's moment is the spin in its share of the cell, which can be a neighbour's dangling bond's. A small v is a vacancy.", "notes_with_values_in_HSE06_unless_they_name_another_method": ["Some of these results are doubtful; see the notes after them."], "band_gap_eV": {"HSE06": 6.45, "PBE0": 7.23, "r2SCAN": 5.24}, "binding_energies": {"at_fixed_charge": [{"reaction": "F_O(+1) + Y_Zr(0) → F_O–Y_Zr(+1)", "binding_eV": {"HSE06": 0.3, "PBE0": 0.3}}, {"reaction": "F_O(+1) + Y_Zr(-1) → F_O–Y_Zr(0)", "binding_eV": {"HSE06": 0.56, "PBE0": 0.56, "r2SCAN": 0.56, "r2SCAN_in_the_large_cell": 0.56}}, {"reaction": "F_O(-1) + Y_Zr(-1) → F_O–Y_Zr(-2)", "binding_eV": {"HSE06": -0.13, "PBE0": -0.13, "r2SCAN": -0.12, "r2SCAN_in_the_large_cell": -0.13}}], "by_fermi_level_in_HSE06": [{"fermi_level": "the valence band's top", "reaction": "F_O(+1) + Y_Zr(+1) + e⁻ → F_O–Y_Zr(+1)", "binding_eV": {"HSE06": 0.26}}, {"fermi_level": "mid-gap", "reaction": "F_O(+1) + Y_Zr(-1) → F_O–Y_Zr(0)", "binding_eV": {"HSE06": 0.56}}, {"fermi_level": "the host's own trapped electron's", "reaction": "F_O(-1) + Y_Zr(-1) → F_O–Y_Zr(-2)", "binding_eV": {"HSE06": -0.13}}], "between_neutral_defects_in_HSE06": {"binding_eV": {"HSE06": 6.05}, "with_their_carriers_in_the_crystal": []}, "further_apart_in_r2SCAN": {"charge": 0, "about": "Some pairings beyond nearest neighbours, on the nearest pair's kinds of site, each relaxed once at its spin, with no search. A negative energy means that it's bound more strongly.", "pairings": [{"sites_apart_Å": 4.06, "energy_above_the_nearest_pair_eV": {"r2SCAN": 0.34}}, {"sites_apart_Å": 4.25, "energy_above_the_nearest_pair_eV": {"r2SCAN": 0.26}}, {"sites_apart_Å": 4.37, "energy_above_the_nearest_pair_eV": {"r2SCAN": 0.32}}, {"sites_apart_Å": 4.55, "energy_above_the_nearest_pair_eV": {"r2SCAN": 0.2}}, {"sites_apart_Å": 4.91, "energy_above_the_nearest_pair_eV": {"r2SCAN": 0.29}}]}}, "stable_charges_in_HSE06": [1, 0, -2], "charge_transition_levels": [{"transition": "(+1/0)", "above_valence_band_eV": {"HSE06": 0.02, "PBE0": 0.4}, "below_conduction_band_in_HSE06_eV": 6.43}, {"transition": "(0/-2)", "above_valence_band_eV": {"HSE06": 5.76, "PBE0": 6.15, "r2SCAN": 4.95, "r2SCAN_in_the_large_cell": 4.96}, "below_conduction_band_in_HSE06_eV": 0.7}], "levels_of_metastable_charges_between": [{"transition": "(0/-1)", "above_valence_band_eV": {"HSE06": 6.08, "r2SCAN": 5.3}, "below_conduction_band_in_HSE06_eV": 0.38}, {"transition": "(-1/-2)", "above_valence_band_eV": {"HSE06": 5.43, "r2SCAN": 4.61}, "below_conduction_band_in_HSE06_eV": 1.02}], "parts_alone": {"F_O": {"stable_charges_in_HSE06": [1, -1], "charge_transition_levels": [{"transition": "(+1/-1)", "above_valence_band_eV": {"HSE06": 5.41, "PBE0": 5.81, "r2SCAN": 4.61, "r2SCAN_in_the_large_cell": 4.61}, "below_conduction_band_in_HSE06_eV": 1.04}], "levels_of_metastable_charges_between": [{"transition": "(+1/0)", "above_valence_band_eV": {"HSE06": 5.78, "PBE0": 6.17, "r2SCAN": 4.99, "r2SCAN_in_the_large_cell": 4.99}, "below_conduction_band_in_HSE06_eV": 0.68}, {"transition": "(0/-1)", "above_valence_band_eV": {"HSE06": 5.05, "PBE0": 5.45, "r2SCAN": 4.23, "r2SCAN_in_the_large_cell": 4.23}, "below_conduction_band_in_HSE06_eV": 1.4}]}, "Y_Zr": {"stable_charges_in_HSE06": [1, 0, -1], "charge_transition_levels": [{"transition": "(+1/0)", "above_valence_band_eV": {"HSE06": 0.04, "PBE0": 0.41}, "below_conduction_band_in_HSE06_eV": 6.41}, {"transition": "(0/-1)", "above_valence_band_eV": {"HSE06": 0.29, "PBE0": 0.66}, "below_conduction_band_in_HSE06_eV": 6.17}]}}, "states": [{"method": "HSE06", "charge": 2, "stable_for_fermi_levels_eV": null, "net_spin_μB": 2, "structure": "One F lies on a 3-fold site of O, with 1 Si at 1.66 Å, 1 Y at 2.35 Å and 1 Zr at 2.57 Å. One Y lies on an 8-fold site of Zr, with 7 O at 2.14 to 2.53 Å and 1 F at 2.35 Å. Those two atoms are 2.35 Å apart. Its largest moments, in μB, are 0.72 on O, 0.48 on O and 0.40 on O.", "energy_eV": {"HSE06": 94.353}, "of_which_Kumagai_Oba_correction_eV": 0.437}, {"method": "HSE06", "charge": 1, "stable_for_fermi_levels_eV": [0.0, 0.02], "net_spin_μB": 1, "structure": "One F lies on a 3-fold site of O, with 1 Si at 1.66 Å, 1 Y at 2.35 Å and 1 Zr at 2.57 Å. One Y lies on an 8-fold site of Zr, with 7 O at 2.15 to 2.62 Å and 1 F at 2.35 Å. Those two atoms are 2.35 Å apart. Its largest moments, in μB, are 0.57 on O and 0.31 on O.", "energy_eV": {"HSE06": 94.138}, "of_which_Kumagai_Oba_correction_eV": 0.105, "nearest_atoms": ["F 0.05 1.12 0.34", "Y -0.05 -1.12 -0.34", "Si -0.01 2.47 1.30", "O -0.01 -3.23 0.11", "O -2.22 -0.98 -0.68", "O 2.17 -0.97 -0.63", "O -0.03 -2.25 -2.30", "O -1.19 -0.97 1.69", "O -0.02 0.28 -2.24", "O -0.02 3.51 0.10", "Zr -0.02 2.38 -1.90", "O 1.21 2.36 2.32", "O 1.32 -1.13 1.89", "O -1.24 2.35 2.30", "O 2.04 2.29 -1.35", "O -2.07 2.28 -1.35", "Si -0.03 -0.97 -3.29", "O 3.17 -2.16 3.11"]}, {"method": "HSE06", "charge": 0, "stable_for_fermi_levels_eV": [0.02, 5.76], "net_spin_μB": 0, "structure": "One F lies on a 3-fold site of O, with 1 Si at 1.65 Å, 1 Y at 2.34 Å and 1 Zr at 2.51 Å. One Y lies on an 8-fold site of Zr, with 7 O at 2.16 to 2.40 Å and 1 F at 2.34 Å. Those two atoms are 2.34 Å apart.", "energy_eV": {"HSE06": 94.162}, "of_which_Kumagai_Oba_correction_eV": 0, "nearest_atoms": ["F 0.00 1.13 0.29", "Y 0.00 -1.13 -0.29", "Si 0.00 2.46 1.28", "O 0.00 -3.26 0.09", "O 2.19 -1.01 -0.69", "O -2.19 -1.00 -0.69", "O 0.00 -2.28 -2.31", "O -1.25 -1.01 1.71", "O 1.25 -1.02 1.71", "O 0.00 3.51 0.09", "O 0.00 0.25 -2.25", "Zr 0.00 2.34 -1.91", "O -1.23 2.33 2.29", "O 1.23 2.33 2.29", "O 2.05 2.26 -1.36", "O -2.05 2.26 -1.36"], "next_state_found": {"method": "HSE06", "higher_by_eV": {"HSE06": 0.04}, "net_spin_μB": 0, "structure": "One F lies on a 3-fold site of O, with 1 Si at 1.67 Å, 1 Zr at 2.36 Å and 1 Y at 2.52 Å. One Y lies on an 8-fold site of Zr, with 7 O at 2.20 to 2.37 Å and 1 F at 2.52 Å. Those two atoms are 2.52 Å apart."}}, {"method": "HSE06", "charge": -1, "stable_for_fermi_levels_eV": null, "net_spin_μB": 1, "structure": "One F lies on a 3-fold site of O, with 1 Si at 1.65 Å, 1 Zr at 2.35 Å and 1 Y at 2.49 Å. One Y lies on an 8-fold site of Zr, with 7 O at 2.21 to 2.40 Å and 1 F at 2.49 Å. Those two atoms are 2.49 Å apart. Its largest moments, in μB, are 0.72 on Zr.", "energy_eV": {"HSE06": 100.239}, "of_which_Kumagai_Oba_correction_eV": 0.123}, {"method": "HSE06", "charge": -2, "stable_for_fermi_levels_eV": [5.76, 6.45], "net_spin_μB": 0, "structure": "One Si lies between the sites, with 3 O at 1.64 to 1.67 Å and 1 Si at 2.31 Å. One F lies on a 3-fold site of O, with 1 Zr at 2.12 Å, 1 Y at 2.18 Å, 2 O at 2.40 to 2.49 Å and 1 Si at 2.68 Å. One Y lies on an 8-fold site of Zr, with 1 F at 2.18 Å and 7 O at 2.23 to 2.39 Å. A 4-fold site of Si is empty, 1.06 Å from the Si, 1.68 Å from the F and 3.65 Å from the Y.", "energy_eV": {"HSE06": 105.674}, "of_which_Kumagai_Oba_correction_eV": 0.473, "nearest_atoms": ["Si 0.00 1.85 1.00", "F 0.00 -0.28 -0.64", "Y 0.00 -2.44 -0.93", "O 0.00 2.12 -0.62", "O -1.21 0.96 1.71", "O 1.22 0.96 1.72", "Zr 0.00 0.88 -2.42", "O 0.00 -4.63 -0.53", "O 2.20 -2.43 -1.32", "O -2.20 -2.45 -1.33", "Si 0.00 3.94 1.98", "O 0.01 -3.69 -2.94", "O -1.26 -2.42 1.08", "O 1.26 -2.42 1.09", "O -0.01 -1.18 -2.96", "O -0.02 2.97 3.38", "O 2.10 0.86 -2.01", "O -2.10 0.86 -2.02", "Zr 0.00 0.85 3.66", "O 1.26 4.41 0.95", "O -1.27 4.41 0.95"], "next_state_found": {"method": "HSE06", "higher_by_eV": {"HSE06": 0.05}, "net_spin_μB": 0, "structure": "One Si lies between the sites, with 3 O at 1.62 to 1.67 Å and 1 Si at 2.35 Å. One Y lies on an 8-fold site of Zr, with 8 O at 2.22 to 2.44 Å. One F lies on a 3-fold site of O, with 2 Zr at 2.03 to 2.29 Å and 2 O at 2.39 to 2.42 Å. A 4-fold site of Si is empty, 1.04 Å from the Si, 3.67 Å from the Y and 1.80 Å from the F."}}], "search": {"charges_tried": [-4, -3, -2, -1, 0, 1, 2], "r2SCAN_relaxations_in_the_small_cell": 349, "r2SCAN_relaxations_in_the_main_cell": 38, "HSE06_relaxations": 23}, "host_crystal": {"lattice": "relaxed in r²SCAN", "primitive_cell_Å": ["3.3118 3.3118 2.9941", "-3.3118 -3.3118 2.9941", "3.3118 -3.3118 -2.9941"], "atoms_Å": ["Zr 0.0000 -1.6559 0.7485", "Zr 3.3118 -1.6559 2.2456", "Si 3.3118 -1.6559 -0.7485", "Si 0.0000 -1.6559 3.7426", "O 3.3118 -2.8747 -1.8211", "O 0.0000 -0.4371 4.8152", "O 1.2188 -1.6559 2.6700", "O 2.0930 -1.6559 0.3241", "O 0.0000 -3.7489 1.1729", "O 3.3118 0.4371 1.8211", "O -1.2188 -1.6559 2.6700", "O 4.5306 -1.6559 0.3241"], "static_permittivity_in_r2SCAN_xx_yy_zz": [12.6, 12.6, 11.9], "supercells": {"small": {"atoms": 96, "nearest_image_Å": 11.1}, "main": {"atoms": 180, "nearest_image_Å": 13.8, "matrix": [[-3, -2, -2], [2, 0, -1], [0, -1, 2]], "k_point": [0.23, -0.23, -0.25]}, "large": {"atoms": 360, "nearest_image_Å": 16}}}, "notes_on_the_results": {"notes_with_values_in_HSE06_unless_they_name_another_method": ["F_O–Y_Zr(-2) has more of the host's atoms off their sites than at 0, so its further carriers may be held by the rearranged host as much as by the defect.", "F_O(-1) has more of the host's atoms off their sites than at +1, so its further carriers may be held by the rearranged host as much as by the defect.", "In HSE06 the host traps an electron by itself, 0.09 eV from the band's edge, so a further one that a defect holds no more than 0.05 eV deeper isn't counted."]}, "run_times": ["search of many r²SCAN relaxations, four at a time, in the small cell, 10 runs (96 atoms): 793 to 1,973 s each on 16 vCPUs (AMD EPYC).", "r²SCAN relaxation, in the main cell, 45 runs: 45 to 632 s each on 8 vCPUs (AMD EPYC, Intel Xeon).", "HSE06 band edges, in the primitive cell (12 atoms): 13 s on 32 vCPUs (AMD EPYC).", "r²SCAN band edges, in the primitive cell, 2 runs (12 atoms): 6 to 14 s each on 32 vCPUs (AMD EPYC).", "HSE06 relaxation, in the main cell, 24 runs: 6 to 44 s each on one H100.", "r²SCAN relaxation, in the large cell, 3 runs: 5 to 8 s each on one H100.", "PBE0 relaxation, in the main cell, 4 runs: 6 to 17 s each on one H100.", "PBE0 band edges, in the primitive cell (12 atoms): 22 s on 32 vCPUs (AMD EPYC)."]}